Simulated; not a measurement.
{"formula": "Ba2CeSbO6", "space_group": "C2/m", "property": "band gap and magnetic moments under pressure", "method": {"name": "r²SCAN+U (U = 1 eV on Ce), from cells of slightly less and more volume with the shape and atoms relaxed, at 0 K", "program": "dft", "known_error": "In our tests of r²SCAN on nine mostly stiff crystals without moments, the gap's dE/d ln V was on average 1.0 eV from the measured one and its dE/dP 7 meV per GPa, though a soft crystal's error per GPa can be many times that, and those tests say nothing of a magnet's slopes."}, "notes": ["The slopes leave out spin–orbit coupling, which can change them.", "The remaining notes are on the crystal's structure and ground state.", "In our tests on UO₂, CeO₂ and CeF₃, the gap in r²SCAN+U was about 1 to 3 eV too narrow (against the measured gaps in Chen and Kaltsoyannis, J. Phys. Chem. C 126, 11426, 2022; Lukens et al., Chemical Science, 2023; and Itoh et al., Journal of Luminescence, 2009).", "r²SCAN+U can choose the wrong magnetic order, or give one to a crystal that really has none."], "caution": "Some of these results are doubtful; see the notes after them.", "structure": {"cell": {"a": 10.518, "b": 6.073, "c": 6.116, "beta": 125.3}, "sites": [["Ba", "4i", 0.2487, 0, 0.746], ["Ce", "2a", 0, 0, 0], ["Sb", "2d", 0, 0.5, 0.5], ["O", "4i", 0.2704, 0, 0.2189], ["O", "8j", 0.0271, 0.2681, 0.2985]], "relaxed_in": "r²SCAN+U (U = 1 eV on Ce)", "starting_structure": "a calculated one from the Open Quantum Materials Database"}, "values": {"gap_slope_with_pressure_meV_per_GPa": -2.2, "gap_slope_with_log_volume_eV": 0.29, "least_direct_gap_slope_with_log_volume_eV": 0.23, "log_moment_slope_with_log_volume": 0.03, "hydrostatic_bulk_modulus_GPa": 130}, "ground_state": {"method": "r²SCAN+U", "program": "dft", "energy_above_hull_meV_per_atom": 0, "band_gap_eV": 1.74, "band_gap_with_spin_orbit_eV": 1.7, "magnetic_order": "ferromagnetic", "kind_of_order_is_decided_in_this_method": false}, "notes_on_the_results": {"notes": ["With 2% less and more volume (steps of 0.02 in ln V), and the shape and atoms relaxed, in the same magnetic order, the pressure changes by +2.72 and −2.49 GPa, which is a bulk modulus of 130 GPa. Each 1% of volume changes a by 0.34%, b by 0.36% and c by 0.28%, and the angles too.", "The r²SCAN+U gap changes by −7 meV when squeezed and by +5 meV when stretched, so dE/d ln V is 0.29 eV and dE/dP is −2.2 meV per GPa.", "The least direct gap changes by −6 meV when squeezed and by +3 meV when stretched, so its dE/d ln V is 0.23 eV and its dE/dP is −1.8 meV per GPa. The two sides differ, so that slope is rough.", "The integral of the spin density's size, which is 0.11 μB per atom, changes by −0.06% when squeezed and by +0.07% when stretched, so d ln m/d ln V is 0.03. The net moment doesn't change.", "Its elastic constants didn't settle whether the structure is mechanically stable, and these results are for it with its symmetry kept.", "A slope of under 1 eV in the volume is within the method's error, so even its sign is unsure.", "The remaining notes are on the crystal's structure and ground state.", "The magnetic order is undecided, since the lowest states are too close to rank with confidence."]}, "run_times": {"this_property": ["r²SCAN+U relaxation in a fixed cell, 7 runs (10 atoms, 6×6×6 k-mesh, spin-polarised): from 27 s (1 step) to 1.9 min (6 steps) on 16 vCPUs (AMD EPYC), summing to 9.2 min.", "r²SCAN+U single point with band energies, 3 runs (10 atoms, 6×6×6 k-mesh, bands at 73 k-points, spin-polarised): 21 to 27 s each on 16 vCPUs (AMD EPYC), summing to 73 s.", "Together these used 2.8 vCPU-hours."]}}